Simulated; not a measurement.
{"formula": "Mn2Fe21B6", "space_group": "Fm-3m", "property": "shifts of the vibrations at Γ with pressure", "method": {"name": "harmonic modes at Γ, from force constants by displacements in r²SCAN, in cells with 2% less and more volume, with the shape and atoms relaxed, in the same magnetic order", "program": "The DFT code, with our own scripts for the modes and their slopes", "known_error": "In our only test on a metal, Sb, the slope was nearly twice the measured one, while in 14 insulators without moments, half of 62 measured slopes, all under 10 cm⁻¹ per GPa, were met within 0.4."}, "notes": ["A Grüneisen parameter is −d ln ν/d ln V, and a slope is that times the frequency over the bulk modulus, both at zero pressure and 0 K.", "In our tests, two codes' Grüneisen parameters differed by up to 0.15 for lines above 170 cm⁻¹, and mostly by up to 0.4 for those from 90 to 150, and none under 90 was compared. For a line near 90 cm⁻¹ that pressure softens fast, they were −5.9 and −4.4.", "In our tests on 20 non-magnetic metals in r²SCAN, 1.5 times the k-points along each axis changed the highest line's Grüneisen parameter by 3% or less in 18, and by 10 and 14% in the other two.", "The k-points can move a metal's low modes far: in our tests a denser mesh raised one by half in one metal, and made a large imaginary one real in another.", "The remaining notes are on the crystal's structure and ground state.", "r²SCAN puts the magnetic metals Cr, Fe and Co too low in energy beside many of their compounds, so one that has been made can seem unstable, most of all where that element is among its competing phases.", "r²SCAN can give a metal moments that are too large, or that the real one lacks, and can choose the wrong order."], "caution": "Some of these results are doubtful; see the notes after them.", "structure": {"cell": {"a": 10.677}, "sites": [["Mn", "8c", 0.25, 0.25, 0.25], ["Fe", "4a", 0, 0, 0], ["Fe", "32f", 0.3841, 0.3841, 0.3841], ["Fe", "48h", 0, 0.1715, 0.1715], ["B", "24e", 0.2755, 0, 0]], "relaxed_in": "r²SCAN", "starting_structure": "a calculated one from the Alexandria database"}, "values": {"highest_mode_slope_cm-1_per_GPa": 4.8, "highest_mode_gruneisen_parameter": 1.31, "least_gruneisen_parameter_of_modes_from_50_cm-1": 0.3, "modes": [{"frequency_cm-1": 123, "symmetry": "T1u", "allowed_in": "infrared", "gruneisen_parameter": 0.3, "slope_cm-1_per_GPa": 0.3, "kinetic_energy_and_motion": "Fe 95%"}, {"frequency_cm-1": 132, "symmetry": "T1g", "allowed_in": "neither Raman nor infrared", "gruneisen_parameter": 2.3, "slope_cm-1_per_GPa": 1.8, "kinetic_energy_and_motion": "Fe 97%"}, {"frequency_cm-1": 135, "symmetry": "T2u", "allowed_in": "neither Raman nor infrared", "gruneisen_parameter": 0.9, "slope_cm-1_per_GPa": 0.8, "kinetic_energy_and_motion": "Fe 100%"}, {"frequency_cm-1": 138, "symmetry": "T2g", "allowed_in": "Raman", "gruneisen_parameter": 1.3, "slope_cm-1_per_GPa": 1.1, "kinetic_energy_and_motion": "Mn 62%, Fe 38%"}, {"frequency_cm-1": 150, "symmetry": "A2u", "allowed_in": "neither Raman nor infrared", "gruneisen_parameter": 0.4, "slope_cm-1_per_GPa": 0.3, "kinetic_energy_and_motion": "Fe 100%"}, {"frequency_cm-1": 156, "symmetry": "Eu", "allowed_in": "neither Raman nor infrared", "gruneisen_parameter": 1.8, "slope_cm-1_per_GPa": 1.7, "kinetic_energy_and_motion": "Fe 100%"}, {"frequency_cm-1": 161, "symmetry": "T1u", "allowed_in": "infrared", "gruneisen_parameter": 1.3, "slope_cm-1_per_GPa": 1.3, "kinetic_energy_and_motion": "Mn 76%, Fe 22%"}, {"frequency_cm-1": 189, "symmetry": "T1u", "allowed_in": "infrared", "gruneisen_parameter": 1.74, "slope_cm-1_per_GPa": 2.0, "kinetic_energy_and_motion": "Fe 98%"}, {"frequency_cm-1": 191, "symmetry": "Eg", "allowed_in": "Raman", "gruneisen_parameter": 1.57, "slope_cm-1_per_GPa": 1.8, "kinetic_energy_and_motion": "Fe 86%"}, {"frequency_cm-1": 192, "symmetry": "T2g", "allowed_in": "Raman", "gruneisen_parameter": 0.76, "slope_cm-1_per_GPa": 0.9, "kinetic_energy_and_motion": "Fe 89%"}, {"frequency_cm-1": 194, "symmetry": "T1g", "allowed_in": "neither Raman nor infrared", "gruneisen_parameter": 1.77, "slope_cm-1_per_GPa": 2.1, "kinetic_energy_and_motion": "Fe 97%"}, {"frequency_cm-1": 222, "symmetry": "A2g", "allowed_in": "neither Raman nor infrared", "gruneisen_parameter": 3.09, "slope_cm-1_per_GPa": 4.1, "kinetic_energy_and_motion": "Fe 100%"}, {"frequency_cm-1": 227, "symmetry": "A2u", "allowed_in": "neither Raman nor infrared", "gruneisen_parameter": 1.72, "slope_cm-1_per_GPa": 2.4, "kinetic_energy_and_motion": "Fe 100%"}, {"frequency_cm-1": 229, "symmetry": "Eu", "allowed_in": "neither Raman nor infrared", "gruneisen_parameter": 1.79, "slope_cm-1_per_GPa": 2.5, "kinetic_energy_and_motion": "Fe 100%"}, {"frequency_cm-1": 233, "symmetry": "T2u", "allowed_in": "neither Raman nor infrared", "gruneisen_parameter": 1.79, "slope_cm-1_per_GPa": 2.5, "kinetic_energy_and_motion": "Fe 97%"}, {"frequency_cm-1": 233, "symmetry": "T2g", "allowed_in": "Raman", "gruneisen_parameter": 1.42, "slope_cm-1_per_GPa": 2.0, "kinetic_energy_and_motion": "Fe 75%, Mn 24%"}, {"frequency_cm-1": 248, "symmetry": "T2u", "allowed_in": "neither Raman nor infrared", "gruneisen_parameter": 1.61, "slope_cm-1_per_GPa": 2.4, "kinetic_energy_and_motion": "Fe 95%"}, {"frequency_cm-1": 248, "symmetry": "T1g", "allowed_in": "neither Raman nor infrared", "gruneisen_parameter": 1.72, "slope_cm-1_per_GPa": 2.6, "kinetic_energy_and_motion": "Fe 96%"}, {"frequency_cm-1": 249, "symmetry": "T1u", "allowed_in": "infrared", "gruneisen_parameter": 0.97, "slope_cm-1_per_GPa": 1.5, "kinetic_energy_and_motion": "Fe 95%"}, {"frequency_cm-1": 253, "symmetry": "A1g", "allowed_in": "Raman", "gruneisen_parameter": 1.14, "slope_cm-1_per_GPa": 1.7, "kinetic_energy_and_motion": "Fe 94%"}, {"frequency_cm-1": 255, "symmetry": "Eg", "allowed_in": "Raman", "gruneisen_parameter": 1.15, "slope_cm-1_per_GPa": 1.8, "kinetic_energy_and_motion": "Fe 97%"}, {"frequency_cm-1": 260, "symmetry": "T2g", "allowed_in": "Raman", "gruneisen_parameter": 1.02, "slope_cm-1_per_GPa": 1.6, "kinetic_energy_and_motion": "Fe 93%"}, {"frequency_cm-1": 273, "symmetry": "T1u", "allowed_in": "infrared", "gruneisen_parameter": 1.43, "slope_cm-1_per_GPa": 2.4, "kinetic_energy_and_motion": "Fe 84%"}, {"frequency_cm-1": 280, "symmetry": "T2g", "allowed_in": "Raman", "gruneisen_parameter": 1.51, "slope_cm-1_per_GPa": 2.5, "kinetic_energy_and_motion": "Fe 99%"}, {"frequency_cm-1": 289, "symmetry": "T1u", "allowed_in": "infrared", "gruneisen_parameter": 1.53, "slope_cm-1_per_GPa": 2.7, "kinetic_energy_and_motion": "Fe 99%"}, {"frequency_cm-1": 303, "symmetry": "A1g", "allowed_in": "Raman", "gruneisen_parameter": 1.27, "slope_cm-1_per_GPa": 2.3, "kinetic_energy_and_motion": "Fe 100%"}, {"frequency_cm-1": 308, "symmetry": "Eg", "allowed_in": "Raman", "gruneisen_parameter": 1.8, "slope_cm-1_per_GPa": 3.3, "kinetic_energy_and_motion": "Fe 100%"}, {"frequency_cm-1": 477, "symmetry": "A1g", "allowed_in": "Raman", "gruneisen_parameter": 1.28, "slope_cm-1_per_GPa": 3.7, "kinetic_energy_and_motion": "B 93%; stretches Fe–B"}, {"frequency_cm-1": 489, "symmetry": "T1u", "allowed_in": "infrared", "gruneisen_parameter": 1.5, "slope_cm-1_per_GPa": 4.4, "kinetic_energy_and_motion": "B 89%; stretches Fe–B"}, {"frequency_cm-1": 514, "symmetry": "Eg", "allowed_in": "Raman", "gruneisen_parameter": 1.55, "slope_cm-1_per_GPa": 4.8, "kinetic_energy_and_motion": "B 83%, Fe 17%; stretches Fe–B"}, {"frequency_cm-1": 571, "symmetry": "T2g", "allowed_in": "Raman", "gruneisen_parameter": 1.47, "slope_cm-1_per_GPa": 5.0, "kinetic_energy_and_motion": "B 94%; stretches Fe–B"}, {"frequency_cm-1": 587, "symmetry": "T1u", "allowed_in": "infrared", "gruneisen_parameter": 1.35, "slope_cm-1_per_GPa": 4.8, "kinetic_energy_and_motion": "B 92%; stretches Fe–B"}, {"frequency_cm-1": 600, "symmetry": "T1g", "allowed_in": "neither Raman nor infrared", "gruneisen_parameter": 1.29, "slope_cm-1_per_GPa": 4.7, "kinetic_energy_and_motion": "B 90%; stretches Fe–B"}, {"frequency_cm-1": 604, "symmetry": "T2u", "allowed_in": "neither Raman nor infrared", "gruneisen_parameter": 1.31, "slope_cm-1_per_GPa": 4.8, "kinetic_energy_and_motion": "B 91%; stretches Fe–B"}], "bulk_modulus_GPa": 166}, "ground_state": {"method": "r²SCAN", "program": "dft", "energy_above_hull_meV_per_atom": 52, "magnetic_order": "ferrimagnetic", "kind_of_order_is_decided_in_this_method": false}, "notes_on_the_results": {"notes": ["If it's really a metal, free electrons largely hide the infrared lines.", "A separate calculation of its harmonic spectrum, by frozen waves, found no imaginary mode at its own wavevectors.", "The remaining notes are on the crystal's structure and ground state.", "The magnetic order is undecided, since the lowest states are too close to rank with confidence."]}, "run_times": {"this_property": ["r²SCAN relaxation in a fixed cell, 3 runs (29 atoms, 7×7×7 k-mesh, spin-polarised, 3 steps): 52 to 78 s each on 16 vCPUs (Intel Xeon), summing to 3.3 min.", "r²SCAN finite-difference Γ-point phonons with their ground state, 3 runs (29 atoms, 7×7×7 k-mesh, spin-polarised): 14 to 44 min each on 16 vCPUs, summing to 97 min.", "Together these used 27 vCPU-hours."]}}